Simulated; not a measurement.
{"formula": "ScHf3Co2", "space_group": "Pmc2_1", "property": "plasma frequency and Fermi velocity", "method": {"name": "r²SCAN", "program": "The DFT code and BoltzTraP2 26.3.1", "known_error": "In our tests on 28 metals, its plasma frequencies missed the measured ones by 13% in the median and were mostly too high, most of all in the magnets Fe and FeSn, at 1.7 and 2.6 times the measured."}, "notes": ["BoltzTraP2 interpolated the bands from 420 irreducible k-points. The sums over the Fermi surface are at 300 K, without spin–orbit coupling. The plasma frequency is Drude's, unscreened. All electrons are taken to have one mean free path λ, which isn't calculated. Correlations that make electrons heavier are left out.", "The remaining notes are on the crystal's structure and ground state.", "r²SCAN puts the magnetic metals Cr, Fe and Co too low in energy beside many of their compounds, so one that has been made can seem unstable, most of all where that element is among its competing phases."], "values": {"plasma_frequency_eV": 2.71, "rms_fermi_velocity_1e5_m_per_s": 2.52, "resistivity_times_mean_free_path_1e-16_ohm_m2": 18.5, "lowest_plasma_frequency_eV": 2.04, "highest_plasma_frequency_eV": 3.61, "resistivity_times_mean_free_path_along_best_axis_1e-16_ohm_m2": 10.5, "resistivity_times_mean_free_path_along_worst_axis_1e-16_ohm_m2": 30.3}, "structure": {"cell": {"a": 4.41, "b": 7.738, "c": 6.324}, "sites": [["Sc", "2a", 0, 0.0778, 0], ["Hf", "2a", 0, 0.3318, 0.3708], ["Hf", "2b", 0.5, 0.1634, 0.6619], ["Hf", "2b", 0.5, 0.4246, 0.0291], ["Co", "2a", 0, 0.3387, 0.7692], ["Co", "2b", 0.5, 0.1712, 0.2669]], "relaxed_in": "r²SCAN", "starting_structure": "a calculated one from the Alexandria database"}, "ground_state": {"method": "r²SCAN", "program": "dft", "energy_above_hull_meV_per_atom": 65, "magnetic_order": "none"}, "notes_on_the_results": {"notes": ["The plasma frequency is 3.61 eV along a, 2.23 along b and 2.04 along c, with a root mean square of 2.71. On their own k-mesh, these sums have 0.80 states per eV and atom at the Fermi level.", "The resistivity times λ is 10.5 × 10⁻¹⁶ Ω m² along a, 29.7 along b and 30.3 along c, with a harmonic mean of 18.5."]}, "run_times": {"this_property": ["r²SCAN single point with band energies, 5 runs (12 atoms, 200 k-points): from 13 s (bands at 75 k-points) to 88 s (bands at 320 k-points) on 16 vCPUs, summing to 3.3 min.", "BoltzTraP2, band interpolation and Boltzmann transport, 3 runs (12 atoms, 8 bands): from 3 s (75 irreducible k-points) to 4 s (420 irreducible k-points) on 4 vCPUs (AMD EPYC), summing to 10 s.", "Together these used 54 vCPU-minutes."]}}